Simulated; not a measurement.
{"material": "P6₃/mmc CrSb(0001) on P6/mmm BaAg₅(10-10)", "family": "joints between two conductors", "design": {"substrate": "BaAg5", "film": "CrSb", "fit": 1}, "method": "One abrupt interface between two stoichiometric slabs in vacuum, at 0 K, with the film strained to the substrate. Indices are on the axes of each space group's standard setting. Each crystal was relaxed beforehand in r²SCAN+rVV10 in VASP. The learned potential PET-MAD ranked its faces and endings, and with D3 chose the arrangement, and but for magnetic metals and some other magnets set the film's thinning and inner displacements and each slab's far face, which DFT holds as they are. r²SCAN+rVV10 in our DFT code (PAW, 480 eV, dipole correction) relaxed up to 6 Å on each side of the interface, and the same atoms of each slab alone, for up to three pairs of endings. The values are those of the pair with the highest work of separation less the cost of its two cuts, which is the potential's less what the bare slabs gain in DFT.", "check_against_measurements": {"summary": "The works were compared with published values for 30 pairs. The 6 pairs of solid elements, whose values rest on estimated surface energies, were 0.27 J/m² off (root mean square), but the 24 of a metal on a carbide, nitride or boride, mostly measured as liquid drops and then raised by 28% (the median by which the solid metals' calculated surface energies exceed their liquids' measured surface tensions), were 1.3 J/m² too high on average, and their differences hardly beat predicting none (1.15 against 1.26 J/m²). The work functions of 41 faces, nearly all of elements, were 0.31 eV off, and 0.11 eV too low on average. Works between other compounds, and the distance, are unchecked. About a fifth of the library was added after this comparison: most of its magnets, ordered alloys and semimetals, every crystal of over 24 atoms, and those with Pr, Nd or a noble gas.", "properties": {"work of separation": {"bar": "missed, with an error in a change of 1.18 J/m², against a bar of 0.45 and 1.44 for predicting no change", "least_change_taken_as_resolved": "1.45 J/m²"}, "contact potential": {"bar": "missed, with an error in a change of 0.41 eV, against a bar of 0.30 and 0.82 for predicting no change", "least_change_taken_as_resolved": "0.45 eV"}}}, "warnings": ["r²SCAN often makes a magnetic metal's moments too large, as it may CrSb's.", "Nothing tests how far the two crystals would react in time, or whether this interface could be grown. Other faces, endings or oxygen contents can give very different values."], "caution": "Some of these results are doubtful; see the notes after them.", "substrate": {"formula": "BaAg5", "space_group": "P6/mmm", "lattice_lengths_A": [5.825, 5.825, 4.541], "face": "(10-10)", "cells_in_the_ending": 1, "outer_planes_before_relaxing": "BaAg, Ag at 1.7 Å, Ag₂ at 2.5 Å", "on_the_relaxed_bare_face": "each element's outermost atom lies at a depth of 0.0 Å for Ba and 0.2 Å for Ag", "bare_work_function_eV": 2.82}, "film": {"formula": "CrSb", "space_group": "P6_3/mmc", "lattice_lengths_A": [4.161, 4.161, 5.501], "face": "(0001)", "cells_in_the_ending": 1, "outer_planes_before_relaxing": "Sb, Cr at 1.4 Å, Sb at 2.8 Å", "on_the_relaxed_bare_face": "each element's outermost atom lies at a depth of 0.0 Å for Sb and 1.1 Å for Cr", "space_group_note": "The group is that without the spins. The cell was relaxed in a magnetic order of lower symmetry.", "note": "The lattice lengths are the unstrained crystal's, and the bare levels the strained film's.", "bare_work_function_eV": 4.67}, "fit": "7 cells of CrSb(0001) on 4 of BaAg₅(10-10), with [1-100] along [1-213], in 105.8 Å² and 142 atoms; the film is strained by +2.5% and −1.7% in the plane and −0.5% along its normal", "values": {"work_of_separation_J_per_m2": 1.64, "shortest_distance_across_A": 2.72, "contact_potential_eV": 1.85}, "standard_errors": {"work_of_separation_J_per_m2": 0.06, "contact_potential_eV": 1.3, "shortest_distance_across_A": 0.05}, "definitions": {"work_of_separation_J_per_m2": "The energy to part the interface into two relaxed slabs, with the film still strained.", "shortest_distance_across_A": "The shortest distance between an atom of the substrate and one of the film.", "contact_potential_eV": "The film's work function less the substrate's, on the bare faces that join.", "standard_errors": "Rough allowances for tied endings, a field in a slab, charge in r²SCAN's bands or a semimetal's gap on the k-mesh. They aren't statistical, and leave out the method's own error."}, "search": ["the learned potential PET-MAD, with D3's dispersion, relaxed 32 placings of 4 pairs of endings, and has a work of separation of 1.54 J/m² for this one", "BaAg₅ ends, before relaxing and in one cell of its face, in BaAg, Ag at 1.7 Å, Ag₂ at 2.5 Å", "CrSb ends, before relaxing and in one cell of its face, in Sb, Cr at 1.4 Å, Sb at 2.8 Å", "the potential has no spin, and was given V in place of Cr", "in the search, magnetic CrSb kept its bulk's structure throughout"], "other_endings": ["in the same DFT with BaAg₅ ending in Ag, Ag₂ at 0.8 Å, Ag at 1.7 Å and CrSb ending in Cr, Sb at 1.4 Å, Cr at 2.8 Å, which ranks 0.02 J/m² behind: contact potential −0.75 eV and work of separation 1.75 J/m², with a bare work function of 4.19 eV for BaAg₅, a bare work function of 3.44 eV for CrSb and Cr–Ag nearest across (its joined cell's furthest atom, of Ag, moved 1.81 Å; less sure, for a rearranged joined cell and an unsettled relaxation)", "in the same DFT with CrSb ending in Cr, Sb at 1.4 Å, Cr at 2.8 Å, which ranks 0.35 J/m² behind: contact potential +0.62 eV and work of separation 1.43 J/m², with a bare work function of 3.44 eV for CrSb and Cr–Ag nearest across (its joined cell's furthest atom, of Cr, moved 2.22 Å; less sure, for a rearranged joined cell and an unsettled relaxation)", "another pair of endings ties with the first, in this ranking or in the potential's alone, so its values could have come first"], "bonding": "shortest distance across 2.72 Å (Sb–Ag, the film's atom first); contacts within 1.17 times their covalent radii and 0.7 Å of both atoms' shortest: Sb–Ag 6.6 per nm² at 2.72–3.18 Å, Cr–Ag 0.9 per nm² at 3.09 Å, Sb–Ba 8.5 per nm² at 3.18–3.51 Å, Cr–Ba 0.9 per nm² at 3.71 Å", "magnetism": ["bulk CrSb is antiferromagnetic, with 3.4 µB on Cr, which came lowest from 6 collinear starts in VASP's r²SCAN before it was relaxed, by 107 meV for each magnetic atom; longer and non-collinear orders weren't tried, and the real crystal's may differ", "in our DFT code's spheres, which differ from VASP's, its magnetic atoms nearest the interface have 3.0 to 3.3 µB on Cr, against 3.0 µB on Cr at the bare face; inside the slab they have 3.2 µB on Cr", "CrSb's cells are counted as magnetic ones, and its slab's moments needn't cancel", "with spins started as in the bulk, the joined cell has −32.2 µB, and its parts −26.7"], "moments_of_the_structures_atoms_bohr_magnetons": [-0.0, -0.0, -0.0, -0.0, -0.0, -0.0, -0.0, -0.0, -0.0, -0.0, -0.0, -0.0, -0.0, -0.0, -0.0, -0.0, 0.01, 0.0, -0.0, -0.0, -0.0, -0.0, -0.0, -0.0, -0.0, -0.0, -0.0, -0.0, -0.0, -0.0, -0.0, -0.0, -0.0, -0.0, 0.01, 0.0, -0.0, -0.0, -0.0, -0.0, -0.0, -0.0, -0.0, -0.0, -0.0, -0.0, -0.0, -0.0, -0.0, -0.0, -0.0, -0.0, 0.01, -0.0, -0.0, -0.0, -0.0, -0.0, -0.0, -0.0, 0.0, -0.0, -0.0, -0.0, -0.0, -0.0, -0.0, -0.0, -0.0, -0.0, 0.01, -0.0, -3.95, 0.01, 3.07, 0.0, -3.23, 0.01, 3.25, -0.03, -3.28, 0.14, -3.95, 0.01, 3.07, 0.0, -3.23, 0.01, 3.26, -0.03, -3.21, 0.14, -3.95, 0.01, 3.07, 0.0, -3.22, 0.01, 3.28, -0.02, -3.16, 0.14, -3.95, 0.01, 3.07, 0.0, -3.23, 0.01, 3.28, -0.01, -3.26, 0.14, -3.95, 0.01, 3.07, 0.0, -3.2, 0.01, 3.1, -0.03, -3.02, 0.13, -3.95, 0.01, 3.07, 0.0, -3.21, 0.01, 3.2, -0.04, -3.16, 0.14, -3.95, 0.01, 3.07, 0.0, -3.22, 0.01, 3.2, -0.02, -3.21, 0.15], "structure": {"cell_A": [[4.541, 5.825, 0.0], [-9.081, 11.65, 0.0], [0.0, 0.0, 43.2]], "symbols": "Ag Ag Ag Ag Ba Ag Ag Ag Ag Ag Ba Ag Ag Ag Ag Ag Ba Ag Ag Ag Ag Ag Ba Ag Ag Ag Ag Ag Ba Ag Ag Ag Ag Ag Ba Ag Ag Ag Ag Ag Ba Ag Ag Ag Ag Ag Ba Ag Ag Ag Ag Ag Ba Ag Ag Ag Ag Ag Ba Ag Ag Ag Ag Ag Ba Ag Ag Ag Ag Ag Ba Ag Cr Sb Cr Sb Cr Sb Cr Sb Cr Sb Cr Sb Cr Sb Cr Sb Cr Sb Cr Sb Cr Sb Cr Sb Cr Sb Cr Sb Cr Sb Cr Sb Cr Sb Cr Sb Cr Sb Cr Sb Cr Sb Cr Sb Cr Sb Cr Sb Cr Sb Cr Sb Cr Sb Cr Sb Cr Sb Cr Sb Cr Sb Cr Sb Cr Sb Cr Sb Cr Sb", "substrate_atoms": 72, "positions_from_the_learned_potential_A": [[-0.0, 11.65, 7.55], [-2.27, 7.25, 8.3], [-2.27, 10.23, 8.3], [-4.54, 8.74, 8.9], [-0.01, 11.65, 10.74], [-2.27, 8.74, 10.73], [-4.54, 8.74, 12.4], [-2.27, 10.19, 13.24], [-2.27, 7.28, 13.24], [-4.54, 11.65, 14.09], [-4.54, 8.74, 15.77], [-2.27, 5.82, 15.77], [-0.03, 11.6, 17.57], [-2.36, 7.23, 18.41], [-2.33, 10.01, 17.99], [-4.5, 8.79, 19.23], [-1.3, 10.49, 20.9], [-3.54, 8.13, 21.74], [-4.55, 11.65, 7.55], [-2.27, 13.07, 8.3], [-6.81, 10.23, 8.3], [-4.54, 14.56, 8.9], [-4.55, 11.65, 10.74], [-2.27, 14.56, 10.73], [-4.54, 14.56, 12.4], [-6.81, 10.19, 13.24], [-2.27, 13.11, 13.24], [-4.54, 17.47, 14.09], [-4.54, 14.56, 15.77], [-2.27, 11.65, 15.77], [-4.52, 11.7, 17.52], [-2.23, 13.11, 18.34], [-6.72, 10.24, 18.34], [-4.5, 14.68, 18.9], [-4.94, 12.32, 20.92], [-6.72, 8.72, 20.86], [4.54, 5.83, 7.55], [-6.81, 13.07, 8.3], [2.27, 4.41, 8.3], [-0.0, 2.91, 8.9], [4.53, 5.82, 10.74], [2.27, 2.91, 10.73], [0.0, 2.91, 12.4], [2.27, 4.37, 13.24], [-6.81, 13.11, 13.24], [0.0, 5.82, 14.09], [-0.0, 2.91, 15.77], [-6.81, 11.65, 15.77], [-4.52, 17.44, 17.47], [-6.83, 13.17, 18.26], [2.23, 4.38, 18.38], [-0.02, 2.89, 19.07], [-4.53, 17.32, 20.9], [1.98, 3.1, 21.04], [-0.0, 5.83, 7.55], [2.27, 7.25, 8.3], [-2.27, 4.41, 8.3], [-0.0, 8.74, 8.9], [-0.01, 5.82, 10.74], [2.27, 8.74, 10.73], [-0.0, 8.74, 12.4], [-2.27, 4.37, 13.24], [2.27, 7.28, 13.24], [-0.0, 11.65, 14.09], [-0.0, 8.74, 15.77], [2.27, 5.82, 15.77], [-0.02, 5.83, 17.46], [2.33, 7.21, 18.33], [-2.29, 4.35, 18.26], [0.03, 8.57, 18.86], [-0.19, 5.82, 20.86], [2.21, 8.81, 20.77], [-6.5, 10.73, 35.65], [-7.36, 12.95, 34.28], [-6.5, 10.73, 32.91], [-4.99, 12.68, 31.54], [-6.5, 10.73, 30.17], [-7.36, 12.95, 28.81], [-6.5, 10.73, 27.44], [-4.99, 12.68, 26.07], [-6.5, 10.73, 24.7], [-7.36, 12.95, 23.33], [-5.85, 14.9, 35.65], [2.36, 5.46, 34.28], [-5.85, 14.9, 32.91], [-4.34, 16.84, 31.54], [-5.85, 14.9, 30.17], [2.36, 5.46, 28.81], [-5.85, 14.9, 27.44], [-4.34, 16.84, 26.07], [-5.85, 14.9, 24.7], [2.36, 5.46, 23.33], [-0.01, 5.74, 35.65], [-0.88, 7.96, 34.28], [-0.01, 5.74, 32.91], [1.5, 7.68, 31.54], [-0.01, 5.74, 30.17], [-0.88, 7.96, 28.81], [-0.01, 5.74, 27.44], [1.5, 7.68, 26.07], [-0.01, 5.74, 24.7], [-0.88, 7.96, 23.33], [-0.66, 1.58, 35.65], [-1.53, 3.8, 34.28], [-0.66, 1.58, 32.91], [0.85, 3.52, 31.54], [-0.66, 1.58, 30.17], [-1.53, 3.8, 28.81], [-0.66, 1.58, 27.44], [0.85, 3.52, 26.07], [-0.66, 1.58, 24.7], [-1.53, 3.8, 23.33], [-3.26, 8.24, 35.65], [-4.12, 10.46, 34.28], [-3.26, 8.24, 32.91], [-1.74, 10.18, 31.54], [-3.26, 8.24, 30.17], [-4.12, 10.46, 28.81], [-3.26, 8.24, 27.44], [-1.74, 10.18, 26.07], [-3.26, 8.24, 24.7], [-4.12, 10.46, 23.33], [0.64, 9.9, 35.65], [-4.77, 6.3, 34.28], [0.64, 9.9, 32.91], [-2.39, 6.02, 31.54], [0.64, 9.9, 30.17], [-4.77, 6.3, 28.81], [0.64, 9.9, 27.44], [-2.39, 6.02, 26.07], [0.64, 9.9, 24.7], [-4.77, 6.3, 23.33], [-2.61, 12.4, 35.65], [-3.47, 14.62, 34.28], [-2.61, 12.4, 32.91], [-5.64, 8.52, 31.54], [-2.61, 12.4, 30.17], [-3.47, 14.62, 28.81], [-2.61, 12.4, 27.44], [-5.64, 8.52, 26.07], [-2.61, 12.4, 24.7], [-3.47, 14.62, 23.33]], "relaxed_positions_A": [[-0.0, 11.65, 7.55], [-2.27, 7.25, 8.3], [-2.27, 10.23, 8.3], [-4.54, 8.74, 8.9], [-0.01, 11.65, 10.74], [-2.27, 8.74, 10.73], [-4.54, 8.74, 12.4], [-2.27, 10.19, 13.24], [-2.27, 7.28, 13.24], [-4.54, 11.65, 14.09], [-4.54, 8.74, 15.77], [-2.27, 5.82, 15.77], [-0.03, 11.62, 17.56], [-2.34, 7.26, 18.32], [-2.31, 10.07, 18.06], [-4.48, 8.78, 19.21], [-1.17, 10.66, 21.03], [-3.55, 8.15, 21.72], [-4.55, 11.65, 7.55], [-2.27, 13.07, 8.3], [-6.81, 10.23, 8.3], [-4.54, 14.56, 8.9], [-4.55, 11.65, 10.74], [-2.27, 14.56, 10.73], [-4.54, 14.56, 12.4], [-6.81, 10.19, 13.24], [-2.27, 13.11, 13.24], [-4.54, 17.47, 14.09], [-4.54, 14.56, 15.77], [-2.27, 11.65, 15.77], [-4.53, 11.68, 17.53], [-2.25, 13.1, 18.31], [-6.74, 10.23, 18.31], [-4.52, 14.66, 18.96], [-4.98, 12.17, 20.99], [-6.75, 8.69, 20.72], [4.54, 5.83, 7.55], [-6.81, 13.07, 8.3], [2.27, 4.41, 8.3], [-0.0, 2.91, 8.9], [4.53, 5.82, 10.74], [2.27, 2.91, 10.73], [0.0, 2.91, 12.4], [2.27, 4.37, 13.24], [-6.81, 13.11, 13.24], [0.0, 5.82, 14.09], [0.0, 2.91, 15.77], [-6.81, 11.65, 15.77], [-4.52, 17.45, 17.51], [-6.82, 13.17, 18.26], [2.24, 4.39, 18.38], [-0.03, 2.88, 19.07], [-4.58, 17.37, 20.96], [1.99, 3.16, 20.99], [-0.0, 5.83, 7.55], [2.27, 7.25, 8.3], [-2.27, 4.41, 8.3], [-0.0, 8.74, 8.9], [-0.01, 5.82, 10.74], [2.27, 8.74, 10.73], [0.0, 8.74, 12.4], [-2.27, 4.37, 13.24], [2.27, 7.28, 13.24], [0.0, 11.65, 14.09], [0.0, 8.74, 15.77], [2.27, 5.82, 15.77], [-0.02, 5.83, 17.46], [2.29, 7.22, 18.29], [-2.29, 4.34, 18.23], [-0.01, 8.6, 18.89], [-0.35, 5.83, 20.84], [2.16, 8.76, 20.68], [-6.5, 10.75, 35.59], [-7.37, 12.97, 34.22], [-6.5, 10.75, 32.85], [-4.99, 12.69, 31.48], [-6.5, 10.75, 30.11], [-7.37, 12.97, 28.74], [-6.52, 10.74, 27.36], [-5.02, 12.63, 25.98], [-6.5, 10.74, 24.52], [-7.38, 13.09, 23.29], [-5.85, 14.91, 35.59], [2.36, 5.48, 34.22], [-5.85, 14.91, 32.85], [-4.34, 16.85, 31.48], [-5.85, 14.91, 30.11], [2.36, 5.48, 28.74], [-5.88, 14.88, 27.34], [-4.36, 16.78, 25.98], [-5.83, 14.91, 24.53], [2.17, 5.41, 23.23], [-0.01, 5.76, 35.59], [-0.88, 7.98, 34.22], [-0.01, 5.76, 32.85], [1.5, 7.7, 31.48], [-0.01, 5.76, 30.11], [-0.88, 7.98, 28.74], [-0.03, 5.7, 27.37], [1.41, 7.57, 25.96], [-0.15, 5.67, 24.55], [-0.91, 8.01, 23.32], [-0.66, 1.6, 35.59], [-1.53, 3.82, 34.22], [-0.66, 1.6, 32.85], [0.85, 3.54, 31.48], [-0.66, 1.6, 30.11], [-1.53, 3.82, 28.74], [-0.69, 1.55, 27.34], [0.8, 3.45, 25.93], [-0.74, 1.51, 24.53], [-1.65, 3.71, 23.22], [-3.26, 8.25, 35.59], [-4.12, 10.47, 34.22], [-3.26, 8.25, 32.85], [-1.74, 10.19, 31.48], [-3.26, 8.25, 30.11], [-4.12, 10.47, 28.74], [-3.27, 8.22, 27.4], [-1.77, 10.18, 26.09], [-3.19, 8.25, 24.78], [-4.01, 10.37, 23.44], [0.63, 9.92, 35.59], [-4.77, 6.31, 34.22], [0.63, 9.92, 32.85], [-2.39, 6.03, 31.48], [0.63, 9.92, 30.11], [-4.77, 6.31, 28.74], [0.63, 9.85, 27.38], [-2.45, 5.93, 26.06], [0.59, 9.86, 24.64], [-4.65, 6.41, 23.58], [-2.61, 12.41, 35.59], [-3.47, 14.63, 34.22], [-2.61, 12.41, 32.85], [-5.64, 8.53, 31.48], [-2.61, 12.41, 30.11], [-3.47, 14.63, 28.74], [-2.64, 12.4, 27.38], [-5.67, 8.49, 26.02], [-2.61, 12.43, 24.59], [-3.4, 14.65, 23.16]], "largest_force_eV_per_A": 0.066}, "notes_on_the_results": {"warnings": ["The joined cell has rearranged, moving an atom of Ag in BaAg₅ by 1.7 Å, and another search could end elsewhere.", "The crystals have begun to react or mix, and the values include that. These atoms have lost at least half of their shortest bonds to their own crystal, and are bonded to the other: 1 Ag of BaAg₅ (from Ag to Sb)."]}, "run_times": ["structure search with the learned potential PET-MAD and D3 (142 atoms): 271 s on 16 vCPUs (AMD EPYC).", "r²SCAN+rVV10 relaxation of a slab in our DFT code, 11 runs (70 to 142 atoms): 75 to 4,433 s each on 16 vCPUs (Intel Xeon).", "r²SCAN+rVV10 single point of a slab in our DFT code, 3 runs (142 atoms): 414 to 718 s each on 60 vCPUs (AMD EPYC, Intel Xeon).", "r²SCAN+rVV10 single point of a slab in our DFT code, 4 runs (70 to 72 atoms): 84 to 214 s each on 16 vCPUs (Intel Xeon)."]}